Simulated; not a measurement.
{"formula": "La2Si2O7", "space_group": "P2_1/c", "property": "surface energy and band edges", "of": {"face": "(1 0 -2)", "termination": "La, with 2 O at 0.51 Å beneath it as cut"}, "method": {"name": "r²SCAN on a slab, with HSE06 for the band edges that are marked so", "program": "dft", "known_error": "In our tests on ten faces, ionisation energies were on average 0.4 eV off in HSE06 and 0.8 in r²SCAN, and up to 1.1 and 1.7 too low (MgO), and seven faces' affinities 0.3 and 0.4 eV off on average, and up to 0.9 and 1.2; the surface energy is untested."}, "notes": ["The cut isn't flat, but goes round some atoms.", "The cut breaks 15.9 La–O (2.43 to 2.72 Å) bonds per nm², for the two new faces together.", "The slab is bare and stoichiometric. A learned potential (PET-OMat) chose its cut and starting positions, from which r²SCAN relaxed it, with its middle held. A reconstruction may have been missed.", "The remaining notes are on the crystal's structure and ground state.", "The gap in r²SCAN is typically 20 to 30% too narrow, by our tests."], "caution": "The crystal's structure or ground state is in some doubt; see the notes after the results.", "structure": {"cell": {"a": 5.444, "b": 8.794, "c": 14.23, "beta": 112.09}, "sites": [["La", "4e", 0.0201, 0.189, 0.2673], ["La", "4e", 0.346, 0.1097, 0.5891], ["Si", "4e", 0.2945, 0.7431, 0.028], ["Si", "4e", 0.4113, 0.5094, 0.6795], ["O", "4e", 0.0754, 0.6529, 0.0598], ["O", "4e", 0.2277, 0.7339, 0.9077], ["O", "4e", 0.2462, 0.5856, 0.7417], ["O", "4e", 0.2738, 0.035, 0.7538], ["O", "4e", 0.3345, 0.1683, 0.1734], ["O", "4e", 0.3315, 0.5821, 0.5668], ["O", "4e", 0.4294, 0.1445, 0.4208]], "relaxed_in": "r²SCAN", "starting_structure": "a calculated one from the Materials Project", "slab": {"atoms": 176, "thickness_A": 20.1, "surface_cell": {"a": 8.79, "b": 14.3, "gamma": 90.0}}}, "values": {"surface_energy_J_per_m2": 0.82, "ionisation_energy_eV": 5.16, "electron_affinity_eV": -0.38, "ionisation_energy_hse06_eV": 5.86, "electron_affinity_hse06_eV": -1.08, "tensile_surface_stress_averaged_over_directions_N_per_m": -0.4, "outer_atoms_move_out_from_slab_middle_A": {"La": -0.45}}, "ground_state": {"method": "r²SCAN", "program": "dft", "energy_above_hull_meV_per_atom": 5, "magnetic_order": "none"}, "notes_on_the_results": {"notes": ["The slab's lowest empty level lies 0.9 eV below the crystal's conduction band. It isn't counted as a state of the face, since it is bound by under 0.7 eV, if at all, and so probably spreads into the vacuum.", "The remaining notes are on the crystal's structure and ground state.", "The crystal lies 5 meV per atom above another structure of this formula, in space group P4_1."]}, "run_times": {"this_property": ["The learned potential PET-OMat, first guess at the structure, which DFT may not use (44 atoms): 10 s on 4 vCPUs (Intel Xeon).", "The learned potential PET-OMat, screening and relaxations of candidate slabs, 5 runs: from 9 s (at most 128 atoms) to 22 min (at most 200 atoms, 11 faces) on 16 vCPUs (AMD EPYC), summing to 45 min.", "r²SCAN relaxation in a fixed cell, 5 runs (cell with vacuum): from 23 s (44 atoms, 6 k-points, 10 steps) to 3.6 min (132 atoms, 4 k-points, 10 steps) on 16 vCPUs (AMD EPYC), summing to 8.9 min.", "r²SCAN single point, 6 runs (cell with vacuum): from 14 s (44 atoms, 12 k-points) to 92 s (176 atoms, 6 k-points) on 16 vCPUs (AMD EPYC), summing to 4.8 min.", "r²SCAN single point, 4 runs (44 atoms): from 21 s (30 k-points) to 33 s (24 k-points) on 4 vCPUs, summing to 1.7 min.", "r²SCAN single point with band energies, 3 runs: from 8 s (44 atoms, 18 k-points, bands at 1 k-point) to 3.4 min (176 atoms, 6 k-points, bands at 14 k-points, cell with vacuum) on 16 vCPUs (AMD EPYC), summing to 5.1 min.", "HSE06 single point with band energies (44 atoms, 18 k-points, bands at 2 k-points): 46 s on 32 vCPUs (AMD EPYC).", "HSE06 single point (132 atoms, 2 k-points, cell with vacuum): 2.8 h on 32 vCPUs (Intel Xeon).", "HSE06 single point (44 atoms, 6 k-points, cell with vacuum): 16 min on 16 vCPUs (AMD EPYC).", "Together these used 111 vCPU-hours.", "These runs were for 3 cuts of its faces together."]}}